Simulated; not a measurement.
{"title": "Electromigration barriers: the Al vacancy on Al2Sc(110)", "crystal": {"formula": "Al2Sc", "structure": "C15", "space group": "Fd-3m (227)", "r²SCAN conventional cell's edges in Å, and its angles": [7.557, 7.557, 7.557, 90.0, 90.0, 90.0]}, "face": "An ideal cut, bare and relaxed, with no search for a reconstruction or segregation. It has Al and Sc outermost. Of this plane's 2 ideal cuts it's the lowest in r²SCAN, at the exact composition. Those cuts are all between whole layers. A face with only part of its top layer wasn't among them, and can be lower.", "method": "Plane-wave PAW DFT, in a periodic slab of 96 atoms, 9.4 Å thick, with its lowest layers held, about 15 Å of vacuum and a dipole correction, at the perfect crystal's lattice at 0 K, with no spin–orbit coupling or zero-point energy. The learned potential PET-MAD proposed the starting structures, and gives none of the values. Structures and vibrations are r²SCAN's, without spin, with 0.25 eV of Gaussian smearing and k-points about 0.24 Å⁻¹ apart. Energies are single points on an interpolated mesh that is twice as fine, extrapolated from 0.15 eV of smearing to none, each with a search for lower electronic and magnetic states at 0.42 Å⁻¹. PBEsol and RPBE take those structures, scaled to their own volumes of the crystal. The smooth cutoff's middle is 360 eV in r²SCAN and 360 eV in the others. The vibrations of form 2, form 3 and the saddle of hop 8 were run separately, in 13 minutes on an H100, and aren't among its listed runs.", "lab_check": "This method missed its lab check. The main method differed from 11 measured barriers of a metal's own adatom, on faces of Al, Cu, Ir, Rh and W, by 22% on average (9 too high), and gave no value for 1 more. Our limit for passing is 20%. Vacancies, formation energies and compounds' faces are unchecked.", "our_tests": "In r²SCAN, on pure metals, larger slabs moved 47 defects' easiest barriers on average by 5% of their mean size (0.29 eV at most, and 8 by over 10%), their formation energies by 10% (0.22 eV, and 22), and 39 activation energies by 4% (0.28 eV, and 7). Denser k-points moved barriers and activation energies by under 1% on average, and δD's prefactor by up to twofold. Compounds' faces weren't tested so. A search can miss a lower form or route. ", "about": "As this defect travels it carries 1 Al atom the other way. A migration barrier is the highest saddle of the lowest route found on which the defect advances without end, over the lowest form that has the same atoms, which needn't lie on that route. How much it carries depends on its number too, so the activation energy adds its formation energy, with atoms taken from or given to the bulk. That is an effective energy at 300 °C, with the chemical potentials that the bulk's single defects set at the exact composition. δD is its number per area in equilibrium, with its vibrations' entropy, times its diffusion coefficient and an atom's volume, on a terrace with no steps or thermal expansion. Neither δD nor the activation energy is given where it forms for under 0.15 eV in this slab, since a face with so cheap a defect wouldn't stay as it was cut. Rates are from classical harmonic transition-state theory, with the forms in equilibrium with each other, and are poor for barriers under about 0.15 eV. All methods use r²SCAN's vibrations of all the free atoms, in which any mode under 0.9 THz counts as that, but for a saddle's unstable one. Diffusion is that of a walk on the listed hops. A hop with no prefactor of its own takes that of r²SCAN's limiting one, and a form with no vibrations of its own takes the entropy of r²SCAN's lowest. The walk's count of parallel paths can be threefold off. The temperatures stand for a working chip, an accelerated test and the hottest step in making its wiring, at zero pressure. The current's force isn't calculated here. Lengths are in Å, volumes in Å³, charges in e and moments in μB. Bader charges are rough, and are left out where the program found their basins unstable. In r²SCAN the Al vacancy on (110) rests at 0 K as Al vacancy, Al on Sc's site and Sc on Al's site, which is 0.01 eV lower, and its barrier counts from there.", "search": {"about": "The potential tried hops of near atoms of either element into an empty site, and of two in a chain where one alone fell back. The defect had to stay within about 5 Å across, with at most three further misplaced atoms or empty sites, and no deeper than 1.6 Å. That width left out its displaced neighbours. It sought no saddle over 7 eV. r²SCAN screened the likely hops by single points, and refined the lowest routes by climbing-image elastic bands.", "on the potential": {"forms": 28, "elastic bands": 91}, "in r²SCAN": {"single points": 26, "relaxations": 10, "elastic bands": 10}}, "supercell": [[10.6872, -7.557, 0.0], [10.6872, 7.557, 0.0], [0.0, 0.0, 24.0]], "top layers of the clean face, in r²SCAN": {"Al": {"mean Bader charge": -0.71, "mean moment": 0.01}, "Sc": {"mean Bader charge": 1.21, "mean moment": 0.26}}, "forms, with energies over each method's lowest": [{"form": 1, "energy, eV": {"r²SCAN": 0.0, "PBEsol": 0.0, "RPBE": 0.01}, "in r²SCAN": {"parts": [{"part": "Al vacancy", "site's depth under the top": 0.0, "neighbours": {"Sc": "1 at 2.36, 2 at 3.12, 1 at 3.19", "Al": "1 at 2.47, 1 at 2.59, 1 at 2.66, 1 at 3.32"}, "neighbours in the perfect cell": {"Al": "2 at 2.64, 2 at 2.67", "Sc": "2 at 3.07, 2 at 3.15"}}, {"part": "Al on Sc's site", "site's depth under the top": 0.2, "neighbours": {"Al": "1 at 2.76, 1 at 2.77, 1 at 2.81, 1 at 2.86, 1 at 2.97", "Sc": "1 at 2.99, 1 at 3.00, 1 at 3.10, 1 at 3.15"}}, {"part": "Sc on Al's site", "site's depth under the top": 0.0, "neighbours": {"Al": "2 at 2.79, 1 at 2.96, 1 at 3.00", "Sc": "1 at 3.22, 1 at 3.49, 1 at 3.54"}, "moment": 0.11}], "the parts' distances from each other, from an antisite's lattice site": [3.07, 2.67, 3.07], "structure": {"elements, in order": "Al24Sc8Al39Sc24", "positions": [[10.6872, -2.8339, 6.5], [2.6718, 0.9446, 6.5], [12.0231, -0.9446, 7.8359], [14.6949, -0.9446, 7.8359], [2.6718, 0.9446, 9.1718], [10.6872, -2.8339, 9.1718], [16.0307, -2.8339, 6.5], [8.0154, 0.9446, 6.5], [17.3666, -0.9446, 7.8359], [9.3513, 6.6123, 7.8359], [8.0154, 0.9446, 9.1718], [16.0307, -2.8339, 9.1718], [10.6872, 4.7231, 6.5], [13.359, 0.9446, 6.5], [1.3359, -0.9446, 7.8359], [4.0077, -0.9446, 7.8359], [13.359, 0.9446, 9.1718], [10.6872, 4.7231, 9.1718], [5.3436, -2.8339, 6.5], [18.7025, 0.9446, 6.5], [6.6795, -0.9446, 7.8359], [9.3513, -0.9446, 7.8359], [18.7025, 0.9446, 9.1718], [5.3436, -2.8339, 9.1718], [10.6872, -5.6678, 7.8359], [13.359, -3.7785, 7.8359], [5.3436, 1.8892, 7.8359], [8.0154, 3.7785, 7.8359], [10.6872, 1.8892, 7.8359], [13.359, 3.7785, 7.8359], [16.0307, 1.8892, 7.8359], [8.0154, -3.7785, 7.8359], [4.0104, 2.8271, 10.518], [12.0237, -4.7245, 10.5215], [10.6988, -2.8687, 11.8921], [2.6628, 0.9465, 11.855], [12.0073, -0.9198, 13.1003], [14.716, -0.9032, 13.0694], [2.6597, 0.9375, 14.6795], [10.829, -2.8771, 14.7412], [13.378, -1.7302, 15.3525], [9.3552, 2.8279, 10.5255], [6.6834, 2.8211, 10.5314], [16.0379, -2.8389, 11.8389], [8.0348, 0.9299, 11.8834], [17.3533, -0.968, 13.1995], [9.3403, 6.6078, 13.2004], [8.0477, 0.848, 14.7146], [16.0211, -2.8393, 14.5867], [9.3325, 2.8125, 15.8583], [6.6086, 2.8078, 15.8953], [14.6929, 2.8453, 10.5138], [12.0197, 2.8426, 10.5111], [10.6922, 4.7243, 11.8639], [13.3525, 0.9727, 11.8315], [1.3279, -0.9263, 13.21], [4.002, -0.9298, 13.2132], [13.3561, 0.9666, 14.5658], [10.6769, 4.7684, 14.6906], [14.6852, 2.8217, 15.8743], [12.0219, 2.8228, 15.8802], [9.3503, -4.7283, 10.5322], [6.6752, -4.7246, 10.5198], [5.3344, -2.8287, 11.8667], [18.6953, 0.9411, 11.8724], [6.6871, -0.9505, 13.2108], [9.3732, -0.9889, 13.2323], [18.653, 0.8381, 14.71], [5.3449, -2.7854, 14.6951], [9.3587, -4.7494, 15.8301], [6.6759, -4.7452, 15.8644], [13.3541, -1.9008, 10.5196], [10.6811, -7.5462, 10.554], [10.6735, -5.6612, 13.2113], [13.3796, -3.7392, 13.1408], [14.3567, -4.4628, 16.1232], [10.6557, -7.5218, 15.6788], [8.017, 5.6491, 10.5433], [5.3501, 0.0143, 10.5575], [5.3177, 1.9171, 13.2258], [8.0556, 3.7456, 13.1607], [7.9631, 5.5419, 15.6631], [5.3485, 0.0656, 15.6856], [13.3568, 5.6641, 10.5491], [10.6797, 0.0127, 10.5213], [10.7108, 1.8759, 13.182], [13.3517, 3.8035, 13.1524], [13.3556, 5.5995, 15.6643], [10.7829, 0.019, 15.6829], [8.0188, -1.9072, 10.5569], [16.0408, 0.0257, 10.5087], [16.0003, 1.8796, 13.1733], [7.9649, -3.8085, 13.146], [8.0794, -2.0329, 15.6696], [15.9236, 0.0087, 15.673]]}}}, {"form": 2, "energy, eV": {"r²SCAN": 0.01, "PBEsol": 0.01, "RPBE": 0.0}, "in r²SCAN": {"parts": [{"part": "Al vacancy", "site's depth under the top": 0.0}], "its vibrations' entropy over form 1's, in k": -1.1, "its share of these defects at 300 °C": 0.11}}, {"form": 3, "energy, eV": {"r²SCAN": 0.14, "PBEsol": 0.24, "RPBE": 0.13}, "in r²SCAN": {"parts": [{"part": "Sc vacancy", "site's depth under the top": 0.2}, {"part": "Sc on Al's site", "site's depth under the top": 0.0, "moment": 0.15}], "the parts' distances from each other, from an antisite's lattice site": [3.07], "its vibrations' entropy over form 1's, in k": -1.2, "its share of these defects at 300 °C": 0.02}}, {"form": 4, "energy, eV": {"r²SCAN": 0.89, "PBEsol": 0.81, "RPBE": 0.79}, "in r²SCAN": {"parts": [{"part": "Al vacancy", "site's depth under the top": 1.2}]}}, {"form": 5, "energy, eV": {"PBEsol": 0.99}, "in r²SCAN": {"parts": [{"part": "Sc vacancy", "site's depth under the top": 0.2}, {"part": "Sc on Al's site", "site's depth under the top": 1.2, "moment": -0.28}], "the parts' distances from each other, from an antisite's lattice site": [2.96]}}, {"form": 6, "energy, eV": {"r²SCAN": 1.04, "PBEsol": 1.02}, "in r²SCAN": {"parts": [{"part": "Sc vacancy", "site's depth under the top": 0.2}, {"part": "Sc on Al's site", "site's depth under the top": 1.2}], "the parts' distances from each other, from an antisite's lattice site": [3.01]}}, {"form": 7, "energy, eV": {"r²SCAN": 1.29, "PBEsol": 1.24, "RPBE": 1.12}, "in r²SCAN": {"parts": [{"part": "Sc vacancy", "site's depth under the top": 0.2}, {"part": "Al on Sc's site", "site's depth under the top": 0.2}, {"part": "Sc on Al's site", "site's depth under the top": 1.2, "moment": -0.16}, {"part": "Sc on Al's site", "site's depth under the top": 1.2}], "the parts' distances from each other, from an antisite's lattice site": [3.37, 3.01, 2.96, 2.96, 3.01, 4.52], "other atoms far off any site, with that distance": [["Sc", 0.64]]}}, {"form": 8, "energy, eV": {"r²SCAN": 1.83, "PBEsol": 1.69, "RPBE": 1.65}, "in r²SCAN": {"parts": [{"part": "Al vacancy", "site's depth under the top": 1.2}, {"part": "Al on Sc's site", "site's depth under the top": 0.2}, {"part": "Sc on Al's site", "site's depth under the top": 1.2, "moment": 0.19}], "the parts' distances from each other, from an antisite's lattice site": [2.96, 4.52, 3.01]}}, {"form": 9, "energy, eV": {"r²SCAN": 1.96, "PBEsol": 1.85, "RPBE": 1.75}, "in r²SCAN": {"parts": [{"part": "Al vacancy", "site's depth under the top": 1.2}, {"part": "Al on Sc's site", "site's depth under the top": 0.2}, {"part": "Sc on Al's site", "site's depth under the top": 1.2, "moment": 0.37}], "the parts' distances from each other, from an antisite's lattice site": [3.01, 4.52, 2.96]}}], "hops, with energies likewise": [{"hop": 1, "from form": 2, "to form": 2, "moves": ["Al goes 2.68 Å, from Al's site to Al's site"], "saddle, eV": {"r²SCAN": 0.85, "PBEsol": 0.71, "RPBE": 0.69}, "r²SCAN Vineyard prefactor from form 1, THz": 4.7}, {"hop": 2, "from form": 2, "to form": 4, "moves": ["Al goes 2.2 Å, from Al's site to Al's site"], "saddle, eV": {"r²SCAN": 0.97, "RPBE": 0.85}}, {"hop": 3, "from form": 6, "to form": 4, "moves": ["Sc goes 2.81 Å, from Al's site to Sc's site"], "saddle, eV": {"r²SCAN": 1.28, "PBEsol": 1.11, "RPBE": 1.1}}, {"hop": 4, "from form": 5, "to form": 4, "moves": ["Sc goes 2.77 Å, from Al's site to Sc's site"], "saddle, eV": {"r²SCAN": 1.44, "PBEsol": 1.44, "RPBE": 1.36}}, {"hop": 5, "from form": 7, "to form": 8, "moves": ["Sc goes 2.42 Å, from Al's site to Sc's site"], "saddle, eV": {"r²SCAN": 1.91, "PBEsol": 1.78, "RPBE": 1.72}}, {"hop": 6, "from form": 5, "to form": 9, "moves": ["Al goes 2.81 Å, from Al's site to Sc's site"], "saddle, eV": {"r²SCAN": 2.05, "PBEsol": 1.88, "RPBE": 1.78}}, {"hop": 7, "from form": 8, "to form": 6, "moves": ["Al goes 3.09 Å, from Sc's site to Al's site"], "saddle, eV": {"r²SCAN": 2.24, "PBEsol": 2.01, "RPBE": 1.93}, "r²SCAN Vineyard prefactor from form 1, THz": 29.0}, {"hop": 8, "from form": 9, "to form": 7, "moves": ["Sc goes 2.43 Å, from Sc's site to Al's site"], "saddle, eV": {"r²SCAN": 2.15, "PBEsol": 2.08, "RPBE": 1.95}, "r²SCAN Vineyard prefactor from form 1, THz": 150.0}], "directions": {"along [-110]": {"the hops in one period of r²SCAN's route, each in some orientation and sense": [1, 1], "limiting hop": {"r²SCAN": 1, "PBEsol": 1, "RPBE": 1}, "migration barrier, eV": {"r²SCAN": 0.85, "PBEsol": 0.71, "RPBE": 0.69, "spread": "0.16 eV, or 22% of their mean size"}, "each method's limiting saddle over the plain Al vacancy on (110), eV": {"r²SCAN": 0.84, "PBEsol": 0.7, "RPBE": 0.69}, "activation energy, with its formation, eV": {"r²SCAN": 1.76, "PBEsol": 1.65, "RPBE": 1.55, "spread": "0.21 eV, or 13% of their mean size"}, "rates": {"r²SCAN unstable mode, i THz": 3.8, "r²SCAN Vineyard prefactor from form 1, in the fixed cell, THz": 4.7, "prefactor in a method with another limiting hop or lowest form, from r²SCAN's vibrations of those, as used, THz": {"RPBE": 14.0}, "log10 of the passages over one such saddle each way, per second, over the number of defects in the lowest form": {"100 °C": {"r²SCAN": 1.2, "PBEsol": 3.1, "RPBE": 3.9, "spread": 2.7}, "300 °C": {"r²SCAN": 5.2, "PBEsol": 6.4, "RPBE": 7.1, "spread": 1.9}, "400 °C": {"r²SCAN": 6.3, "PBEsol": 7.4, "RPBE": 8.0, "spread": 1.7}}}, "log10 of the defect's own diffusion coefficient at 300 °C, in cm²/s": {"r²SCAN": -10.3, "PBEsol": -9.1, "RPBE": -8.8}, "log10 of δD, in cm³/s": {"100 °C": {"r²SCAN": -33.2, "PBEsol": -31.6, "RPBE": -30.3, "spread": 2.9}, "300 °C": {"r²SCAN": -24.9, "PBEsol": -23.9, "RPBE": -23.0, "spread": 1.9}, "400 °C": {"r²SCAN": -22.6, "PBEsol": -21.7, "RPBE": -21.0, "spread": 1.6}}, "limiting saddle, in r²SCAN": {"moving atoms": [{"element": "Al", "off the straight line": 0.26, "neighbours": {"Al": "1 at 2.54, 2 at 3.23", "Sc": "1 at 2.77, 1 at 2.93"}}], "structure": {"elements, in order": "Al24Sc8Al39Sc24", "positions": [[10.6872, -2.8339, 6.5], [2.6718, 0.9446, 6.5], [12.0231, -0.9446, 7.8359], [14.6949, -0.9446, 7.8359], [2.6718, 0.9446, 9.1718], [10.6872, -2.8339, 9.1718], [16.0307, -2.8339, 6.5], [8.0154, 0.9446, 6.5], [17.3666, -0.9446, 7.8359], [9.3513, 6.6123, 7.8359], [8.0154, 0.9446, 9.1718], [16.0307, -2.8339, 9.1718], [10.6872, 4.7231, 6.5], [13.359, 0.9446, 6.5], [1.3359, -0.9446, 7.8359], [4.0077, -0.9446, 7.8359], [13.359, 0.9446, 9.1718], [10.6872, 4.7231, 9.1718], [5.3436, -2.8339, 6.5], [18.7025, 0.9446, 6.5], [6.6795, -0.9446, 7.8359], [9.3513, -0.9446, 7.8359], [18.7025, 0.9446, 9.1718], [5.3436, -2.8339, 9.1718], [10.6872, -5.6678, 7.8359], [13.359, -3.7785, 7.8359], [5.3436, 1.8892, 7.8359], [8.0154, 3.7785, 7.8359], [10.6872, 1.8892, 7.8359], [13.359, 3.7785, 7.8359], [16.0307, 1.8892, 7.8359], [8.0154, -3.7785, 7.8359], [4.0091, 2.8319, 10.5194], [12.0217, -4.7251, 10.5193], [10.6964, -2.8517, 11.8806], [2.6718, 0.9517, 11.862], [12.0232, -0.9347, 13.1794], [14.6949, -0.9347, 13.1794], [2.6719, 0.8666, 14.6879], [10.8265, -2.8512, 14.7615], [13.359, -4.4768, 15.9415], [9.3533, 2.8321, 10.5217], [6.68, 2.8316, 10.5294], [16.0216, -2.8517, 11.8806], [8.0243, 0.9302, 11.8639], [17.3535, -0.979, 13.2101], [9.3466, 6.6085, 13.1925], [8.0205, 0.8602, 14.6765], [15.8916, -2.8512, 14.7615], [9.3276, 2.8291, 15.8366], [6.6496, 2.8055, 15.8318], [14.6929, 2.8398, 10.5134], [12.0252, 2.8398, 10.5134], [10.6913, 4.7258, 11.8591], [13.359, 0.9519, 11.8452], [1.3298, -0.9317, 13.1986], [4.0139, -0.9317, 13.1986], [13.3591, 0.9603, 14.615], [10.6792, 4.7869, 14.6851], [14.7089, 2.8415, 15.8701], [12.0092, 2.8415, 15.8701], [9.3509, -4.7254, 10.5294], [6.6776, -4.7248, 10.5217], [5.3396, -2.8311, 11.8591], [18.6938, 0.9302, 11.8639], [6.6843, -0.9485, 13.1925], [9.3646, -0.979, 13.2101], [18.6976, 0.8602, 14.6765], [5.3518, -2.7701, 14.685], [9.3813, -4.7514, 15.8317], [6.7034, -4.7278, 15.8366], [13.359, -1.8951, 10.5332], [10.6866, -7.546, 10.5472], [10.6817, -5.6604, 13.196], [13.359, -3.7247, 13.1136], [13.359, -1.7185, 15.7093], [10.68, -7.5014, 15.6826], [8.0103, 5.6511, 10.5462], [5.3442, 0.0109, 10.5472], [5.3492, 1.8966, 13.196], [8.0301, 3.7654, 13.1538], [7.9643, 5.5464, 15.6629], [5.3509, 0.0556, 15.6826], [13.359, 5.6586, 10.5453], [10.6905, 0.0117, 10.5374], [10.6991, 1.8992, 13.15], [13.3591, 3.7806, 13.1675], [13.359, 5.574, 15.6687], [10.6736, 0.0905, 15.643], [8.0205, -1.9059, 10.5462], [16.0275, 0.0117, 10.5374], [16.0189, 1.8992, 13.15], [8.0009, -3.7916, 13.1538], [8.0666, -2.0106, 15.6629], [16.0446, 0.0905, 15.643]]}}}, "across [-110]": {"the hops in one period of r²SCAN's route, each in some orientation and sense": [7, 3, 2, 2, 4, 6, 8, 5], "limiting hop": {"r²SCAN": 7, "PBEsol": 8, "RPBE": 8}, "migration barrier, eV": {"r²SCAN": 2.24, "PBEsol": 2.08, "RPBE": 1.95, "spread": "0.28 eV, or 13% of their mean size"}, "each method's limiting saddle over the plain Al vacancy on (110), eV": {"r²SCAN": 2.22, "PBEsol": 2.08, "RPBE": 1.95}, "activation energy, with its formation, eV": {"r²SCAN": 3.14, "PBEsol": 3.02, "RPBE": 2.81, "spread": "0.33 eV, or 11% of their mean size"}, "rates": {"r²SCAN unstable mode, i THz": 2.9, "r²SCAN Vineyard prefactor from form 1, in the fixed cell, THz": 29.0, "prefactor in a method with another limiting hop or lowest form, from r²SCAN's vibrations of those, as used, THz": {"PBEsol": 150.0, "RPBE": 450.0}, "log10 of the passages over one such saddle each way, per second, over the number of defects in the lowest form": {"100 °C": {"r²SCAN": -16.7, "PBEsol": -14.0, "RPBE": -11.7, "spread": 5.0}, "300 °C": {"r²SCAN": -6.2, "PBEsol": -4.2, "RPBE": -2.5, "spread": 3.7}, "400 °C": {"r²SCAN": -3.3, "PBEsol": -1.4, "RPBE": 0.0, "spread": 3.3}}}, "log10 of the defect's own diffusion coefficient at 300 °C, in cm²/s": {"r²SCAN": -20.5, "PBEsol": -18.8, "RPBE": -17.9}, "log10 of δD, in cm³/s": {"100 °C": {"r²SCAN": -49.9, "PBEsol": -47.7, "RPBE": -45.2, "spread": 4.7}, "300 °C": {"r²SCAN": -35.1, "PBEsol": -33.6, "RPBE": -32.1, "spread": 3.0}, "400 °C": {"r²SCAN": -31.0, "PBEsol": -29.7, "RPBE": -28.4, "spread": 2.6}}, "limiting saddle, in r²SCAN": {"moving atoms": [{"element": "Al", "off the straight line": 0.43, "neighbours": {"Al": "1 at 2.60, 1 at 2.76", "Sc": "1 at 2.92, 1 at 2.95, 1 at 3.06"}}], "structure": {"elements, in order": "Al24Sc8Al39Sc24", "positions": [[10.6872, -2.8339, 6.5], [2.6718, 0.9446, 6.5], [12.0231, -0.9446, 7.8359], [14.6949, -0.9446, 7.8359], [2.6718, 0.9446, 9.1718], [10.6872, -2.8339, 9.1718], [16.0307, -2.8339, 6.5], [8.0154, 0.9446, 6.5], [17.3666, -0.9446, 7.8359], [9.3513, 6.6123, 7.8359], [8.0154, 0.9446, 9.1718], [16.0307, -2.8339, 9.1718], [10.6872, 4.7231, 6.5], [13.359, 0.9446, 6.5], [1.3359, -0.9446, 7.8359], [4.0077, -0.9446, 7.8359], [13.359, 0.9446, 9.1718], [10.6872, 4.7231, 9.1718], [5.3436, -2.8339, 6.5], [18.7025, 0.9446, 6.5], [6.6795, -0.9446, 7.8359], [9.3513, -0.9446, 7.8359], [18.7025, 0.9446, 9.1718], [5.3436, -2.8339, 9.1718], [10.6872, -5.6678, 7.8359], [13.359, -3.7785, 7.8359], [5.3436, 1.8892, 7.8359], [8.0154, 3.7785, 7.8359], [10.6872, 1.8892, 7.8359], [13.359, 3.7785, 7.8359], [16.0307, 1.8892, 7.8359], [8.0154, -3.7785, 7.8359], [3.9994, 2.8304, 10.5236], [12.02, -4.7286, 10.525], [10.6942, -2.834, 11.8658], [2.6528, 0.9619, 11.917], [12.0302, -0.9317, 13.1778], [14.6924, -0.9341, 13.1775], [10.6757, -2.7177, 14.7177], [4.0428, 2.7821, 15.7982], [11.9848, -4.7282, 15.7996], [9.3494, 2.8331, 10.5079], [6.6686, 2.8325, 10.5097], [16.0113, -2.8309, 11.8605], [8.0224, 0.9595, 11.8458], [17.3507, -0.9271, 13.1861], [9.334, 6.5349, 13.271], [8.0578, 0.952, 14.6501], [16.0223, -2.7537, 14.7041], [9.4738, 3.1535, 15.5594], [6.7576, 2.8893, 15.8543], [14.7009, 2.8399, 10.5242], [12.0271, 2.8399, 10.523], [10.6676, 4.6985, 11.8841], [13.3674, 0.9582, 11.8546], [1.2756, -0.9781, 13.098], [4.0653, -0.9128, 13.1065], [13.3833, 0.9144, 14.6677], [12.3972, 5.451, 15.5836], [14.726, 2.8339, 15.8389], [12.0279, 2.8817, 15.7447], [9.3555, -4.727, 10.5223], [6.6847, -4.7321, 10.5239], [5.3594, -2.8275, 11.8638], [18.7275, 0.9284, 11.8702], [6.7124, -0.9324, 13.173], [9.3669, -0.9209, 13.1726], [18.6669, 0.9235, 14.6649], [5.3585, -2.7702, 14.6363], [9.298, -4.6577, 15.8637], [6.6638, -4.6648, 15.8746], [13.3609, -1.907, 10.5392], [10.6671, -7.5342, 10.5134], [10.6641, -5.6906, 13.2026], [13.3496, -3.7535, 13.1848], [13.3497, -1.9224, 15.6693], [10.5201, -7.406, 15.8262], [7.9991, 5.6534, 10.5343], [5.3682, 0.022, 10.5079], [5.3438, 1.8651, 13.1811], [7.942, 3.7959, 13.1128], [7.9364, 5.6425, 15.6919], [5.4981, 0.0709, 15.7289], [13.3608, 5.6429, 10.5197], [10.6937, 0.0078, 10.5282], [10.6985, 1.8585, 13.1112], [13.4322, 3.8342, 13.207], [13.3057, 8.143, 14.9238], [10.6981, 0.1604, 15.6408], [8.0293, -1.9091, 10.5316], [16.0279, 0.0181, 10.5407], [16.0413, 1.9164, 13.1686], [8.0443, -3.7737, 13.1482], [8.0089, -1.9267, 15.643], [16.0338, 0.0993, 15.6723]]}}}}, "for reference, copper's vacancy on (111), calculated alike": {"migration barrier, eV": {"r²SCAN": 0.74, "PBEsol": 0.75, "RPBE": 0.63}, "activation energy, with its formation, eV": {"r²SCAN": 1.61, "PBEsol": 1.68, "RPBE": 1.35}}, "doubts": ["Some of these results are doubtful; see the notes after them."], "notes_on_the_results": {"doubts": ["The search found other magnetic states, lower by up to 0.22 eV in r²SCAN and 0.04 eV in RPBE. Their energies are used, but their structures weren't relaxed again. r²SCAN tends to overstate metals' magnetism.", "In r²SCAN the Al adatom on (110) forms for under 0.15 eV, so in equilibrium this face wouldn't stay as it was cut."]}, "run_times": ["r²SCAN relaxation of the crystal, and its stresses in each functional, in the DFT code (6 atoms): 34 s on 16 vCPUs (AMD EPYC).", "r²SCAN relaxation of the clean face in the DFT code (24 atoms): 16 s on 16 vCPUs (AMD EPYC).", "r²SCAN relaxation, 11 runs (95 to 96 atoms): 9 to 15 s each on one H100.", "r²SCAN single point, with a search for lower electronic states, in the DFT code, 2 runs (95 to 96 atoms): 60 to 77 s each on one H100.", "PBEsol single point, with a search for lower electronic states, in the DFT code, 2 runs (95 to 96 atoms): 22 s each on one H100.", "RPBE single point, with a search for lower electronic states, in the DFT code, 2 runs (95 to 96 atoms): 17 to 24 s each on one H100.", "r²SCAN vibrations in the DFT code (96 atoms): 31 s on one H100.", "search for forms and paths on a learned potential (95 atoms): 661 s on 16 vCPUs (AMD EPYC).", "r²SCAN single points on proposed structures in the DFT code, 5 runs (95 atoms): 13 to 20 s each on one H100.", "r²SCAN climbing-image elastic band in the DFT code, 7 runs (95 atoms): 191 to 917 s each on 16 vCPUs (AMD EPYC, Intel Xeon).", "r²SCAN climbing-image elastic band in the DFT code, 3 runs (95 atoms): 23 to 27 s each on one H100.", "r²SCAN single point, with a search for lower electronic states, in the DFT code, 16 runs (95 atoms): 1,457 to 5,120 s each on 16 vCPUs (AMD EPYC, Intel Xeon).", "PBEsol single point, with a search for lower electronic states, in the DFT code, 16 runs (95 atoms): 100 to 437 s each on 16 vCPUs (AMD EPYC, Intel Xeon).", "RPBE single point, with a search for lower electronic states, in the DFT code, 16 runs (95 atoms): 191 to 2,325 s each on 16 vCPUs (AMD EPYC, Intel Xeon).", "r²SCAN vibrations, for some of the atoms, in the DFT code, 11 runs (95 atoms): 1,034 to 5,928 s each on 16 vCPUs (AMD EPYC, Intel Xeon)."]}